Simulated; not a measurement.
{"formula": "TaRu3", "space_group": "Pm-3m", "property": "surface energy and work function", "of": {"face": "(1 0 0)", "terminations": ["TaRu, with 2 Ru at 1.94 Å beneath it as cut", "2 Ru, with TaRu at 1.94 Å beneath it as cut"]}, "method": {"name": "r²SCAN on a slab", "program": "dft", "known_error": "In our r²SCAN tests, work functions were 0.2 eV too low on average and up to 0.7 (37 faces of 16 crystals), and five elements' mean surface energies within 21% of measurement; compounds' are untested."}, "notes": ["The surface stress is rough: in our test on one face of a metal, it went from 0.8 to 1.9 N/m with the mesh and the thickness.", "The cut breaks 26.7 Ru–Ru (2.74 Å) and 26.7 Ta–Ru (2.74 Å) bonds per nm², for the two new faces together.", "The slab's two sides differ, so its energy and stress are their means, and any pair of numbers is in the order of the terminations.", "The slab is bare and stoichiometric. A learned potential (PET-OMat) chose its cut and starting positions, from which r²SCAN relaxed it, with its middle held. A reconstruction may have been missed, and no other thickness was tried.", "The values leave out spin–orbit coupling."], "values": {"mean_surface_energy_J_per_m2": 3.07, "work_function_eV": [4.87, 4.53], "mean_tensile_surface_stress_averaged_over_directions_N_per_m": 3.8, "outer_atoms_move_out_from_slab_middle_A": [{"Ta": -0.17, "Ru": 0.04}, {"Ru": -0.08}]}, "structure": {"cell": {"a": 3.872}, "sites": [["Ta", "1a", 0, 0, 0], ["Ru", "3c", 0, 0.5, 0.5]], "relaxed_in": "r²SCAN", "starting_structure": "a calculated one from the Materials Project", "slab": {"atoms": 16, "thickness_A": 15.5, "surface_cell": {"a": 3.87, "b": 3.87, "gamma": 90.0}}}, "ground_state": {"method": "r²SCAN", "program": "dft", "energy_above_hull_meV_per_atom": 65, "magnetic_order": "none"}, "run_times": {"this_property": ["The learned potential PET-OMat, first guess at the structure, which DFT may not use (4 atoms): 9 s on 4 vCPUs (Intel Xeon).", "The learned potential PET-OMat, screening and relaxations of candidate slabs, 3 runs (at most 112 atoms): from 29 s (1 face) to 67 s (8 faces) on 16 vCPUs (AMD EPYC), summing to 2.1 min.", "r²SCAN relaxation in a fixed cell, 2 runs (cell with vacuum, 5 steps): 45 s (28 atoms, 49 k-points) and 64 s (24 atoms, 70 k-points) on 4 vCPUs.", "r²SCAN relaxation in a fixed cell, 2 runs (cell with vacuum): 17 s (16 atoms, 100 k-points, 6 steps) and 67 s (48 atoms, 35 k-points, 8 steps) on 16 vCPUs (AMD EPYC).", "r²SCAN single point, 3 runs (cell with vacuum): from 15 s (28 atoms, 100 k-points) to 78 s (48 atoms, 70 k-points) on 16 vCPUs, summing to 2.0 min.", "r²SCAN single point, 5 runs: from 11 s (4 atoms, 3,332 k-points) to 52 s (8 atoms, 1,680 k-points) on 4 vCPUs, summing to 2.6 min.", "Together these used 1.8 vCPU-hours.", "These runs were for 4 cuts of its faces together."]}}